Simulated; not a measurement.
{"material": "amorphous SiO₂/largely crystalline HfO₂ with an oxide layer of 50% Ho and 50% Lu", "family": "dipole layers between amorphous silica and largely crystalline hafnia", "design": {"dopant": "Lu", "codopant": "Ho", "share": 50}, "added_cations_1e14_per_cm2": {"Ho": 3.63, "Lu": 3.63}, "method": "Learned potentials made this structure. NEP89 quenched the two films, and PET-MAD relaxed them, and then, with every mass set to 25 u, melted the middle of the stack at 5000 K, held it at 3200 K for 4.5 ps, cooled it to 1400 K in 9 ps and then to 100 K, and relaxed it. r²SCAN in our DFT code at 500 eV (PAW, Γ point, dipole correction) then relaxed it for up to 12 steps, towards 0.12 eV/Å. Atoms tagged 0 stayed where the potentials put them, and those tagged 2 moved as one body. The undoped stacks' and crystalline oxides' values were calculated beforehand in our DFT code, with the same PAW files. A threshold shift is the vacuum step of a blank, which is the same stack with a layer of HfO₂, less this stack's. The learned potential is poor for open 4f shells, so it melted Y in place of Ho, and only the DFT relaxation tells the two apart. There Ho is trivalent, with its 4f electrons held in the core, so their levels are left out of the gap.", "check_against_measurements": "This method missed its check: for six elements, differences between mean shifts were 0.32 V off, where 0.25 was allowed and predicting no change gives 0.44. That supports a large change's direction, and not its size. The other quantities are unchecked. No measured shift was compared for Ho. No measured shift was compared for Lu.", "limits": "There is no silicon channel, gate metal or fixed charge, and the layer was put at the interface by hand. The potentials have no explicit long-range electrostatics. PET-MAD's energies favour large dipoles more than r²SCAN's do, so it probably exaggerates differences between layers. The slab's free faces can set its gap. The melt's height is fixed by an assumed volume for each oxide, which the added thickness mostly repeats.", "note": "This is one small glass. Its step scatters from glass to glass by 0.6 to 1.2 V, depending on the layer, so only the mean of many is a prediction. A state's shares are as our DFT code divides it among the atoms, and another division would give other shares.", "caution": "Some of these results are doubtful; see the notes after them.", "zero_of_the_shifts": "The blank only adds HfO₂ to HfO₂, which should shift nothing, yet its vacuum step lies 0.26 ± 0.05 V from that of the stack with no layer, for an unknown cause. So the zero of these shifts is unsure by about that much, and those from the blank were mostly more negative than the measured ones. This layer's mean shift is negative from the blank and positive from the stack with no layer, so the calculation doesn't show which way it moves a threshold.", "threshold_shift_of_all_cells_V": {"mean": -0.219, "standard_error": 0.072, "cells": 128, "mean_from_the_stack_with_no_layer": 0.046}, "r2SCAN": {"vacuum_step_hafnia_less_silica_eV": -0.544, "slab_gap_eV": 3.662, "highest_filled_state_shares": {"O": 0.94, "Si": 0.0, "Hf": 0.06, "Lu": 0.0, "Ho": 0.0}, "lowest_empty_state_shares": {"O": 0.59, "Si": 0.36, "Hf": 0.01, "Lu": 0.01, "Ho": 0.03}, "threshold_shift_V": -0.746, "largest_force_left_eV_per_angstrom": 0.38, "dopants": {"Ho": {"effective_coordination_number": 4.8, "oxygen_bond_angstrom": 2.242, "share_of_its_oxygens_on_Si": 0.63, "share_of_its_oxygens_on_Hf": 0.42}, "Lu": {"effective_coordination_number": 5.35, "oxygen_bond_angstrom": 2.185, "share_of_its_oxygens_on_Si": 0.58, "share_of_its_oxygens_on_Hf": 0.58}}, "Si_O_Si_bridges": 39, "oxygens_on_one_Si": 18, "O_O_bonds": 0}, "structure_from_the_learned_potentials": {"cell_angstrom": [10.5, 10.5, 29.0], "elements": "O O O Si O Si Si Si Si O O O Si O O Si O O Si O Si O O Si O Si O Si O Si O O O O O Si O O Si O Si O O O O O O Si O O O O O O O Si O Si Si Si Si O Si O O O O O Si O O O O Hf O Hf Hf O O O O O O O O O Hf Hf O O O Hf O Hf O O O O Hf O Hf O O O Hf O Hf Hf O O O O Hf Hf Hf O Hf Hf O Hf O O O Hf Hf Hf O O O Hf O Hf O O O O O O O O Hf O O O Lu Ho Ho O O O Lu O O O O Ho Ho O O O O O Lu Lu", "tags": "10100111100101111100001100001000111111010101001000010001111010110101010022122122122221112121112222212211211121221221111211112212122111212111122211111111111111111111", "positions_angstrom": [[2.781, 5.252, 10.144], [8.64, 5.703, 7.507], [2.416, 9.808, 9.073], [5.654, 4.928, 6.697], [6.681, 10.021, 8.807], [6.08, 1.041, 9.145], [10.406, 4.51, 11.729], [2.585, 8.296, 14.68], [1.555, 4.802, 9.246], [6.353, 4.644, 8.144], [8.553, 8.902, 7.389], [1.332, 1.514, 14.025], [1.719, 0.686, 8.488], [9.351, 1.736, 10.846], [5.095, 5.745, 15.162], [10.271, 0.484, 10.578], [4.748, 0.817, 10.056], [0.37, 10.349, 11.994], [2.967, 1.622, 5.919], [2.766, 3.223, 5.608], [8.082, 9.222, 8.886], [2.188, 3.916, 7.977], [7.662, 7.969, 9.855], [1.663, 0.373, 12.97], [8.873, 7.211, 5.36], [7.969, 4.474, 8.354], [9.904, 9.843, 5.348], [2.728, 4.519, 6.561], [10.253, 6.036, 12.268], [0.227, 0.651, 5.889], [0.451, 7.987, 6.729], [4.494, 1.259, 5.425], [3.115, 8.631, 16.188], [9.389, 9.936, 9.692], [8.223, 4.262, 9.908], [3.273, 8.495, 9.071], [1.044, 1.218, 9.829], [7.454, 9.277, 12.554], [8.563, 2.838, 5.966], [2.835, 0.685, 11.895], [8.208, 5.837, 5.936], [7.003, 2.034, 10.1], [2.876, 1.287, 7.513], [7.577, 1.423, 13.357], [8.455, 3.114, 7.58], [5.592, 3.574, 5.832], [3.993, 7.879, 13.931], [9.53, 8.482, 6.175], [0.432, 0.506, 7.504], [6.58, 5.996, 5.889], [1.726, 0.815, 5.227], [1.268, 7.4, 14.787], [4.114, 5.325, 6.823], [0.811, 6.047, 8.516], [7.326, 1.817, 5.551], [7.85, 6.372, 15.182], [5.288, 0.185, 12.594], [6.763, 0.046, 13.333], [4.371, 1.163, 11.637], [1.43, 6.865, 7.264], [8.256, 2.881, 10.801], [1.761, 5.754, 6.112], [4.418, 6.276, 13.822], [0.336, 4.198, 10.162], [8.563, 4.352, 5.28], [1.194, 3.959, 12.553], [5.712, 1.647, 7.664], [4.413, 8.174, 10.045], [5.797, 2.002, 6.093], [9.452, 9.178, 14.9], [2.737, 7.598, 7.894], [9.898, 2.016, 5.585], [8.194, 3.033, 21.96], [9.667, 10.032, 23.344], [2.224, 9.666, 13.908], [9.669, 3.032, 23.345], [1.83, 8.282, 22.241], [6.897, 10.373, 17.913], [0.463, 4.78, 23.712], [2.943, 6.532, 21.957], [1.142, 4.756, 20.016], [5.664, 6.534, 21.763], [8.522, 1.284, 23.773], [3.271, 4.782, 23.771], [8.192, 6.536, 21.961], [6.636, 4.789, 20.067], [5.516, 2.925, 19.666], [2.88, 8.36, 18.404], [0.462, 8.283, 23.715], [9.346, 6.109, 18.189], [5.663, 10.033, 21.764], [5.684, 10.011, 19.579], [10.355, 3.522, 15.15], [0.279, 6.643, 19.592], [0.417, 3.032, 21.757], [5.711, 1.282, 23.72], [2.945, 3.033, 21.956], [8.523, 8.285, 23.773], [4.417, 3.031, 23.347], [6.918, 1.341, 20.077], [7.08, 1.284, 22.248], [3.27, 1.283, 23.77], [2.966, 5.572, 13.608], [4.33, 8.476, 19.849], [7.082, 4.784, 22.247], [9.613, 8.19, 19.974], [5.479, 6.754, 19.674], [0.09, 9.81, 19.547], [0.414, 10.031, 21.758], [3.226, 1.423, 16.321], [0.415, 6.533, 21.758], [8.524, 4.785, 23.772], [8.082, 9.757, 16.24], [7.078, 8.284, 22.25], [1.832, 4.781, 22.241], [1.715, 1.451, 20.141], [1.502, 2.535, 15.802], [2.942, 1.281, 18.461], [9.536, 9.528, 17.635], [4.414, 10.032, 23.348], [1.714, 10.09, 18.306], [6.678, 3.021, 17.985], [9.099, 3.414, 18.691], [7.772, 4.906, 18.026], [1.831, 1.283, 22.241], [9.668, 6.533, 23.344], [6.778, 8.265, 20.066], [5.712, 4.782, 23.717], [6.117, 6.0, 17.92], [4.415, 6.531, 23.347], [5.666, 3.032, 21.763], [8.121, 1.557, 18.34], [7.424, 6.807, 13.671], [3.952, 3.296, 18.49], [3.27, 8.282, 23.769], [3.722, 6.446, 18.558], [0.462, 1.284, 23.712], [1.217, 2.42, 17.809], [2.35, 4.279, 15.82], [9.639, 1.102, 19.594], [0.361, 2.925, 19.601], [2.942, 10.033, 21.957], [8.191, 10.034, 21.96], [5.71, 8.282, 23.722], [0.952, 5.272, 14.331], [4.142, 5.005, 17.006], [8.4, 2.902, 14.722], [5.068, 6.035, 12.335], [4.43, 1.184, 19.867], [4.284, 10.068, 17.954], [3.339, 4.407, 11.914], [7.748, 7.618, 16.252], [7.657, 4.859, 15.882], [9.517, 6.328, 14.948], [1.664, 8.235, 20.12], [9.313, 7.914, 13.176], [6.181, 7.77, 11.425], [1.234, 7.207, 17.862], [6.387, 10.144, 14.92], [8.46, 1.365, 16.313], [4.515, 2.706, 11.949], [8.919, 3.714, 12.144], [10.164, 7.675, 16.543], [4.434, 10.289, 15.905]]}, "structure_after_r2SCAN": {"cell_angstrom": [10.5, 10.5, 29.0], "elements": "O O O Si O Si Si Si Si O O O Si O O Si O O Si O Si O O Si O Si O Si O Si O O O O O Si O O Si O Si O O O O O O Si O O O O O O O Si O Si Si Si Si O Si O O O O O Si O O O O Hf O Hf Hf O O O O O O O O O Hf Hf O O O Hf O Hf O O O O Hf O Hf O O O Hf O Hf Hf O O O O Hf Hf Hf O Hf Hf O Hf O O O Hf Hf Hf O O O Hf O Hf O O O O O O O O Hf O O O Lu Ho Ho O O O Lu O O O O Ho Ho O O O O O Lu Lu", "tags": "10100111100101111100001100001000111111010101001000010001111010110101010022122122122221112121112222212211211121221221111211112212122111212111122211111111111111111111", "positions_angstrom": [[2.834, 5.405, 9.983], [8.64, 5.703, 7.507], [2.334, 9.793, 9.096], [5.654, 4.928, 6.697], [6.681, 10.021, 8.807], [6.085, 1.042, 9.111], [10.506, 4.695, 11.599], [2.826, 8.718, 14.281], [1.585, 4.822, 9.204], [6.353, 4.644, 8.144], [8.553, 8.902, 7.389], [1.02, 1.772, 13.742], [1.719, 0.686, 8.488], [9.39, 1.829, 10.89], [5.191, 6.218, 14.793], [10.247, 0.596, 10.483], [4.658, 0.894, 9.887], [0.438, 10.375, 11.841], [2.967, 1.622, 5.919], [2.766, 3.223, 5.608], [8.082, 9.222, 8.886], [2.188, 3.916, 7.977], [7.772, 8.002, 9.905], [1.621, 0.675, 12.777], [8.873, 7.211, 5.36], [7.969, 4.474, 8.354], [9.904, 9.843, 5.348], [2.728, 4.519, 6.561], [10.373, 6.286, 11.955], [0.227, 0.651, 5.889], [0.451, 7.987, 6.729], [4.494, 1.259, 5.425], [3.475, 8.948, 15.744], [9.385, 10.0, 9.648], [8.137, 4.177, 9.931], [3.252, 8.52, 9.055], [1.015, 1.327, 9.749], [7.55, 9.91, 12.109], [8.563, 2.838, 5.966], [2.735, 1.125, 11.69], [8.208, 5.837, 5.936], [7.034, 1.931, 10.044], [2.876, 1.287, 7.513], [7.441, 2.195, 12.52], [8.455, 3.114, 7.58], [5.592, 3.574, 5.832], [4.182, 8.316, 13.408], [9.53, 8.482, 6.175], [0.432, 0.506, 7.504], [6.58, 5.996, 5.889], [1.726, 0.815, 5.227], [1.426, 7.959, 14.367], [4.114, 5.325, 6.823], [0.811, 6.047, 8.516], [7.326, 1.817, 5.551], [7.918, 6.954, 14.668], [5.215, 0.536, 12.393], [6.806, 0.664, 12.797], [4.288, 1.448, 11.386], [1.43, 6.865, 7.264], [8.144, 2.842, 10.986], [1.761, 5.754, 6.112], [4.513, 6.683, 13.449], [0.397, 4.181, 10.094], [8.563, 4.352, 5.28], [1.351, 4.272, 12.441], [5.712, 1.647, 7.664], [4.451, 8.3, 9.974], [5.797, 2.002, 6.093], [9.539, 9.651, 14.326], [2.737, 7.598, 7.894], [9.898, 2.016, 5.585], [8.281, 3.532, 21.392], [9.755, 10.53, 22.776], [2.539, 10.214, 13.739], [9.756, 3.531, 22.776], [1.917, 8.78, 21.673], [6.994, 10.898, 17.315], [0.55, 5.279, 23.144], [3.03, 7.03, 21.389], [1.23, 5.248, 19.451], [5.751, 7.032, 21.195], [8.609, 1.782, 23.205], [3.358, 5.281, 23.203], [8.279, 7.034, 21.392], [6.758, 5.283, 19.502], [5.624, 3.418, 19.108], [3.012, 8.858, 17.87], [0.55, 8.781, 23.147], [9.438, 6.633, 17.615], [5.75, 10.531, 21.195], [5.798, 10.528, 19.002], [10.396, 4.132, 14.862], [0.394, 7.141, 19.024], [0.504, 3.53, 21.188], [5.799, 1.78, 23.152], [3.033, 3.531, 21.388], [8.61, 8.783, 23.205], [4.504, 3.53, 22.779], [7.019, 1.846, 19.505], [7.168, 1.782, 21.68], [3.357, 1.782, 23.202], [3.022, 6.107, 13.262], [4.45, 9.005, 19.286], [7.169, 5.282, 21.678], [9.738, 8.706, 19.366], [5.587, 7.269, 19.13], [0.22, 10.333, 18.993], [0.501, 10.53, 21.189], [3.301, 1.922, 15.76], [0.502, 7.031, 21.19], [8.611, 5.283, 23.204], [8.234, 10.31, 15.681], [7.166, 8.782, 21.682], [1.92, 5.279, 21.673], [1.791, 1.911, 19.575], [1.529, 3.016, 15.327], [3.053, 1.77, 17.921], [9.68, 10.078, 17.067], [4.501, 10.53, 22.779], [1.832, 10.566, 17.718], [6.781, 3.533, 17.408], [9.197, 3.932, 18.14], [7.854, 5.424, 17.501], [1.918, 1.781, 21.672], [9.755, 7.031, 22.776], [6.888, 8.784, 19.496], [5.799, 5.28, 23.149], [6.197, 6.506, 17.383], [4.502, 7.029, 22.779], [5.754, 3.53, 21.194], [8.228, 2.077, 17.781], [7.467, 7.382, 13.153], [4.047, 3.776, 17.955], [3.357, 8.781, 23.201], [3.798, 6.917, 18.13], [0.55, 1.782, 23.144], [1.301, 2.892, 17.29], [2.461, 4.726, 15.368], [9.727, 1.609, 19.039], [0.435, 3.42, 19.058], [3.029, 10.531, 21.389], [8.278, 10.532, 21.392], [5.798, 8.781, 23.154], [1.028, 5.819, 14.0], [4.161, 5.504, 16.574], [8.508, 3.509, 14.329], [5.189, 6.262, 12.035], [4.53, 1.69, 19.332], [4.388, 10.622, 17.404], [3.465, 4.704, 11.749], [7.768, 8.206, 15.712], [7.753, 5.432, 15.342], [9.572, 6.932, 14.422], [1.768, 8.734, 19.561], [9.425, 8.392, 12.601], [6.224, 8.105, 11.36], [1.362, 7.694, 17.3], [6.632, 10.993, 14.427], [8.644, 1.897, 15.769], [4.585, 2.978, 11.636], [9.104, 3.927, 12.111], [10.259, 8.217, 16.052], [4.564, 10.832, 15.339]]}, "notes_on_the_results": {"known_limit": "Where our DFT code holds a lanthanide's 4f shell in the core, it uses pslibrary's PAW files with an added f projector. That projector was set by agreement with VASP, so a repeat in VASP isn't wholly independent. "}, "run_times": ["melt and quench of 2 cells with the learned potential PET-MAD, 64 runs (164 atoms): 3,390 to 8,119 s each on 4 vCPUs (AMD EPYC).", "r²SCAN relaxation in our DFT code, 128 runs (164 atoms): 139 to 1,400 s each on 16 vCPUs (AMD EPYC, Intel Xeon).", "HSE06 single point in our DFT code, 4 runs (164 atoms): 642 to 1,086 s each on 16 vCPUs (AMD EPYC, Intel Xeon)."]}